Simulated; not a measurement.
{"formula": "ZrGe", "space_group": "Cmcm", "property": "plasma frequency and Fermi velocity", "method": {"name": "r²SCAN", "program": "The DFT code and BoltzTraP2 26.3.1", "known_error": "In our tests on 28 metals, its plasma frequencies missed the measured ones by 13% in the median and were mostly too high, most of all in the magnets Fe and FeSn, at 1.7 and 2.6 times the measured."}, "notes": ["BoltzTraP2 interpolated the bands from 3069 irreducible k-points. The sums over the Fermi surface are at 300 K, without spin–orbit coupling. The plasma frequency is Drude's, unscreened. All electrons are taken to have one mean free path λ, which isn't calculated. Correlations that make electrons heavier are left out."], "caution": "The crystal's structure or ground state is in some doubt; see the notes after the results.", "values": {"plasma_frequency_eV": 3.35, "rms_fermi_velocity_1e5_m_per_s": 5.25, "resistivity_times_mean_free_path_1e-16_ohm_m2": 24.5, "lowest_plasma_frequency_eV": 3.23, "highest_plasma_frequency_eV": 3.57, "resistivity_times_mean_free_path_along_best_axis_1e-16_ohm_m2": 22.2, "resistivity_times_mean_free_path_along_worst_axis_1e-16_ohm_m2": 27.5}, "structure": {"cell": {"a": 3.826, "b": 10.145, "c": 3.867}, "sites": [["Zr", "4c", 0, 0.1425, 0.25], ["Ge", "4c", 0, 0.4122, 0.25]], "relaxed_in": "r²SCAN", "starting_structure": "a calculated one from the Alexandria database"}, "ground_state": {"method": "r²SCAN", "program": "dft", "energy_above_hull_meV_per_atom": 12, "magnetic_order": "none"}, "notes_on_the_results": {"notes": ["The plasma frequency is 3.57 eV along c, 3.25 along b and 3.23 along a, with a root mean square of 3.35. On their own k-mesh, these sums have 0.29 states per eV and atom at the Fermi level.", "The resistivity times λ is 22.2 × 10⁻¹⁶ Ω m² along c, 24.4 along a and 27.5 along b, with a harmonic mean of 24.5.", "The remaining notes are on the crystal's structure and ground state.", "The crystal lies 12 meV per atom above another structure of this formula, one from the Materials Project in space group Pnma."]}, "run_times": {"this_property": ["r²SCAN single point with band energies, 5 runs (4 atoms, 560 k-points): from 9 s (bands at 170 k-points) to 14 s (bands at 320 k-points) on 4 vCPUs (AMD EPYC), summing to 62 s.", "r²SCAN single point with band energies, 2 runs (4 atoms, 560 k-points): 15 s (bands at 1,120 k-points) and 15 s (bands at 3,069 k-points) on 16 vCPUs (AMD EPYC).", "BoltzTraP2, band interpolation and Boltzmann transport, 4 runs (4 atoms, 4 bands): from 6 s (170 irreducible k-points) to 50 s (3,069 irreducible k-points) on 4 vCPUs (Intel Xeon), summing to 72 s.", "Together these used 17 vCPU-minutes."]}}